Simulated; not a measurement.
{"formula": "MgH4C4O6", "space_group": "C2/c", "property": "surface energy and band edges", "of": {"face": "(1 1 1)", "termination": "half a plane of H, with O at 0.22 Å beneath it as cut"}, "method": {"name": "r²SCAN on a slab, with HSE06 for the band edges that are marked so", "program": "dft", "known_error": "In our tests on ten faces, ionisation energies were on average 0.4 eV off in HSE06 and 0.8 in r²SCAN, and up to 1.1 and 1.7 too low (MgO), and seven faces' affinities 0.3 and 0.4 eV off on average, and up to 0.9 and 1.2; the surface energy is untested."}, "notes": ["The band edges are the crystal's own, and leave out the face's states in the gap.", "The cut leaves half of one plane on each side, and a face that ends in a whole plane can have very different values.", "The slab is bare and stoichiometric. A learned potential (PET-OMat) chose its cut and starting positions, from which r²SCAN relaxed it, with its middle held. A reconstruction may have been missed.", "The remaining notes are on the crystal's structure and ground state.", "The gap in r²SCAN is typically 20 to 30% too narrow, by our tests."], "caution": "Some of these results are doubtful; see the notes after them.", "values": {"surface_energy_J_per_m2": 0.33, "ionisation_energy_eV": 7.54, "electron_affinity_eV": 2.81, "ionisation_energy_hse06_eV": 8.41, "electron_affinity_hse06_eV": 2.37, "gap_at_face_eV": 4.18, "filled_surface_states_above_valence_top_eV": 0.55, "tensile_surface_stress_averaged_over_directions_N_per_m": -0.1, "outer_atoms_move_out_from_slab_middle_A": {"H": -0.35}}, "structure": {"cell": {"a": 6.774, "b": 9.36, "c": 9.437, "beta": 108.1}, "sites": [["Mg", "4e", 0, 0.1434, 0.25], ["H", "8f", 0.0956, 0.1609, 0.5556], ["H", "8f", 0.0722, 0.3534, 0.9248], ["C", "8f", 0.1538, 0.283, 0.0166], ["C", "8f", 0.2271, 0.3695, 0.1608], ["O", "8f", 0.0215, 0.1733, 0.0372], ["O", "8f", 0.2123, 0.0061, 0.8457], ["O", "8f", 0.2242, 0.3047, 0.2782]], "relaxed_in": "r²SCAN", "starting_structure": "a measured one from the Crystallography Open Database", "slab": {"atoms": 150, "thickness_A": 20.6, "surface_cell": {"a": 5.78, "b": 11.93, "gamma": 89.6}}}, "ground_state": {"method": "r²SCAN", "program": "dft", "energy_above_hull_meV_per_atom": 137, "magnetic_order": "none"}, "notes_on_the_results": {"notes": ["Relaxing moves H atoms by up to 1.1 Å, so the values are of a face that has rearranged, and may no longer end as it was cut.", "The cut breaks 2.9 Mg–O (2.01 Å) bonds per nm², besides 5.8 H···O (1.69 Å) hydrogen bonds, for the two new faces together."]}, "run_times": {"this_property": ["The learned potential PET-OMat, first guess at the structure, which DFT may not use (30 atoms): 11 s on 4 vCPUs (AMD EPYC).", "The learned potential PET-OMat, screening and relaxations of candidate slabs, 3 runs (at most 128 atoms): from 3.7 min (1 face) to 18 min (13 faces) on 16 vCPUs, summing to 28 min.", "r²SCAN relaxation in a fixed cell, 7 runs (cell with vacuum): from 23 s (60 atoms, 6 k-points, 9 steps) to 1.9 min (90 atoms, 28 k-points, 9 steps) on 16 vCPUs (Intel Xeon), summing to 5.6 min.", "r²SCAN single point, 10 runs: from 12 s (60 atoms, 6 k-points, cell with vacuum) to 1.8 min (90 atoms, 60 k-points, cell with vacuum) on 16 vCPUs (Intel Xeon), summing to 7.3 min.", "r²SCAN single point, 2 runs (30 atoms): 16 s (48 k-points) and 19 s (60 k-points) on 4 vCPUs (Intel Xeon).", "r²SCAN single point with band energies, 2 runs (bands at 22 k-points, cell with vacuum): 40 s (90 atoms, 12 k-points) and 1.7 min (150 atoms, 8 k-points) on 16 vCPUs (Intel Xeon).", "r²SCAN single point with band energies, 2 runs (30 atoms, bands at 1 k-point): 8 s (18 k-points) and 8 s (30 k-points) on 4 vCPUs (Intel Xeon).", "HSE06 single point with band energies (30 atoms, 18 k-points, bands at 3 k-points): 14 s on 16 vCPUs (Intel Xeon).", "HSE06 single point, 3 runs (cell with vacuum): from 61 s (60 atoms, 6 k-points) to 2.2 min (90 atoms, 6 k-points) on 16 vCPUs (Intel Xeon), summing to 4.6 min.", "Together these used 13 vCPU-hours.", "These runs were for 3 cuts of its faces together."]}}